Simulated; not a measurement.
{"film": "amorphous In–Ga–Zn oxide (In:Ga:Zn = 1:3:6)", "defect": "one added H", "method": "Plane-wave PAW DFT in VASP 6.6.1, with the potentials In_d, Ga_d_GW, Zn, O and H, at 450 eV, in a periodic amorphous cell of about 72 metal atoms, made self-consistent at the one k-point (¼, ¼, ¼). Each run begins with a rough one in PBEsol, which in a charged cell gives a BRMIX warning, as it starts from neutral atoms. Every run is a single point at a structure that r²SCAN relaxed in our DFT code, in a cell that a learned potential had quenched. A defect's structure is a minimum from a search about one site. It needn't be the lowest there, nor its charge the stable one. The cell has one defect for about 100 O, and a uniform background cancels any charge. Its O are matched to the perfect film's by the least movement, which also names any vacant site, and a distance from the defect is from the nearest of that site and its H. r²SCAN and LAK are meta-GGAs, and HSE06 is a screened hybrid. A quadrupole coupling, as NMR sees it, is C_Q = eQV_zz/h, where V_zz is the largest principal value in size of the electric field gradient at the nucleus, with the atoms at rest and no spin. η is that tensor's asymmetry, from 0 to 1, and near 1 the sign of C_Q means little. Q is 2.85783 for ²H, −25.58 for ¹⁷O, 772 for ¹¹⁵In, 107 for ⁷¹Ga and 122 for ⁶⁷Zn, in mb (Pyykkö, Mol. Phys. 116, 1328, 2018), the last good to 8%. The cores are frozen, so their polarisation is left out. The atoms described are any H, any hydroxyl's O, the nearest metal to any H on metal and, where electrons are trapped, the nearby metal or pair of metals whose spheres gain most s electrons in r²SCAN. Beside an H, those must also match the metals that hold the electrons in our DFT code. If that leaves no O or no metal, the most changed one is added, which is that within 4 Å whose 1s level the defect moves most, up or down. In, Ga and Zn count as bonded to O within 2.65, 2.35 and 2.5 Å, and to H within 2.45, 2.2 and 2.25, and H to O within 1.3.", "film's_making": "The film is modelled by 8 cubic, periodic and stoichiometric cells of 154 atoms, with no surface and no hydrogen of their own. A learned potential cooled each from a melt, at 10 K/ps from 1,900 to 700 K, at no pressure. r²SCAN relaxed the cells to zero pressure, though a cube keeps a shear stress of about 1 GPa, and aged them: it put a vacancy (neutral, and +2) or a proton at each O, or a hydride beside each metal atom, relaxed, undid that and relaxed again, and kept any form that was over 0.04 eV lower with no O–O or metal–metal bond. A wider search can still find lower ones. A sputtered or ALD film isn't made so, and its structure may differ.", "known_errors": "Against PySCF's r²SCAN with all electrons in 11 small molecules, the gradients at In, Ga and Zn were on average 10 to 12% too small with the usual potentials, and 2 to 4% with semicore ones, which free the next s and p shells. With either they were about 4% too small at O, and 3% too large at H. In four cells of amorphous InGaZnO₄, semicore potentials raised In's by 10%, Ga's by 9% and Zn's by 4%. No value here is corrected for that. In five defects' cells with the usual potentials, a cutoff of 600 eV or four k-points moved an element's in r²SCAN by under 1% on average. No larger cell was tried, and no second code has repeated a film.", "lab_check": "Against seven measured couplings of Zn, Ga and O in crystalline oxides and hydroxides, r²SCAN's median miss was 20%, which misses our bar of 15%, LAK's 20% and HSE06's 18%. r²SCAN's were 20 to 26% too small at three Ga, 43% at the one Zn, and up to 17% too large at three O. With semicore potentials, which we tried afterwards, its median miss was 18%. We found none at In or H, or in a film.", "series": "Quadrupole couplings: added H atoms in amorphous In–Ga–Zn oxide (In:Ga:Zn = 1:3:6)", "cell": {"name": "cell 1, site 88", "atoms_with_no_defect": "In7 Ga21 Zn42 O84", "side_Å": 12.53, "film's_density_g/cm³": 5.44}, "charge": "−1", "hydrogen_is": "H on metal", "atoms_within_4_Å_of_the_defect_or_described_below,_by_their_numbers_in_this_cell,_xyz_in_Å": "H 154: 0.00 0.00 0.00; Zn 65: 0.81 -1.08 -1.02; Zn 29: 0.82 0.65 1.34; O 108: -0.37 -0.33 2.49; O 92: -0.52 2.22 -1.17; Ga 15: -1.78 -0.99 1.60; O 126: -2.63 -0.23 0.13; O 91: 1.90 0.31 -1.84; Zn 46: -2.14 0.70 -1.49; O 150: 1.75 -2.36 0.25; O 117: -0.47 -2.37 -1.76; O 149: 2.76 0.46 1.17; Ga 26: 1.18 1.99 -1.98; O 101: 0.90 2.59 1.67; O 86: -1.56 -2.69 0.96; Zn 48: -2.30 -2.17 -0.99; Zn 53: -0.73 3.30 0.76; Zn 35: 3.49 0.78 -0.79; In 1: 0.23 -3.64 0.95; O 152: -2.58 -0.80 -2.67", "about_this_form": ["This form came from a search for H on metal, which usually isn't the lowest at this charge: in r²SCAN a hydroxyl beside a metal–metal bond is often lower."], "nuclei": [{"nucleus": "²H of atom 154", "is": "an H on metal", "neighbours_(and_how_many_O_each_metal_has)": "Zn at 1.69 Å (3 O), Zn at 1.70 Å (3 O); nearest O at 2.54 and 2.56 Å", "C_Q_MHz": {"r²SCAN": 0.052, "LAK": 0.053, "HSE06": 0.054}, "η": {"r²SCAN": 0.5, "LAK": 0.5, "HSE06": 0.51}}, {"nucleus": "¹⁷O of atom 108", "is": "the most changed O within 4 Å", "neighbours_(and_how_many_O_each_metal_has)": "Ga at 1.79 Å (4 O), Zn at 1.89 Å (4 O), Zn at 1.92 Å (3 O)", "from_the_defect_Å": 2.54, "in_the_perfect_film": "Ga at 1.79 Å (4 O), Zn at 1.86 Å (4 O), Zn at 1.94 Å (4 O)", "moved_from_there_Å": 0.08, "in_the_perfect_film_in_r²SCAN": {"C_Q_MHz": 4.76, "η": 0.61}, "C_Q_MHz": {"r²SCAN": 3.76, "LAK": 3.39, "HSE06": 3.97}, "η": {"r²SCAN": 0.7, "LAK": 0.77, "HSE06": 0.69}}, {"nucleus": "⁶⁷Zn of atom 65", "is": "the nearest metal to an H on metal", "neighbours": "O at 1.94, 1.97 and 2.04 Å; H at 1.69 Å; nearest metal Zn at 2.92 Å", "from_the_defect_Å": 1.69, "in_the_perfect_film": "O at 1.86, 1.91 and 2.01 Å; nearest metal Zn at 2.91 Å", "moved_from_there_Å": 0.5, "in_the_perfect_film_in_r²SCAN": {"C_Q_MHz": 45.1, "η": 0.59}, "C_Q_MHz": {"r²SCAN": -18.1, "LAK": -18.1, "HSE06": -18.7}, "η": {"r²SCAN": 0.41, "LAK": 0.41, "HSE06": 0.39}}], "other_atoms_within_4_Å": {"columns": "the atom (and its neighbours), its distance from the defect in Å, C_Q in MHz in the perfect film in r²SCAN, the same here in r²SCAN, LAK and HSE06, and η here in r²SCAN", "rows": ["Zn 29 (3 O and 1 H, was 4 O) 1.70 44.3 -18.8 -18.8 -19.2 0.90", "O 92 (Ga2Zn2) 2.56 -2.04 -2.47 -2.29 -2.63 0.38", "Ga 15 (4 O) 2.59 16.2 19.6 19.5 20.3 0.89", "O 126 (GaZn3) 2.65 -3.15 -3.26 -3.08 -3.40 0.78", "O 91 (GaZn2) 2.66 5.13 4.88 4.63 4.96 0.61", "Zn 46 (4 O) 2.70 36.3 33.3 33.8 33.6 0.38", "O 150 (In2Zn2) 2.95 3.23 2.59 2.43 2.73 0.54", "O 117 (Zn4) 2.99 2.76 2.50 2.43 2.54 0.93", "O 149 (InGaZn2) 3.04 1.59 -1.31 1.27 -1.35 0.84", "Ga 26 (4 O) 3.05 22.4 -22.5 -22.3 -23.6 0.76", "O 101 (GaZn3) 3.21 -1.69 2.46 2.43 2.46 0.33", "O 86 (InGaZn) 3.25 4.23 4.15 3.94 4.31 0.91", "Zn 48 (5 O) 3.32 -22.5 -22.5 -22.9 -23.6 0.54", "Zn 53 (5 O) 3.47 -19.0 -19.5 -19.9 -20.1 0.89", "Zn 35 (5 O) 3.66 -21.2 -20.6 -20.9 -21.5 0.34", "In 1 (5 O) 3.77 266 264 261 280 0.87", "O 152 (Zn4) 3.80 3.20 3.13 2.93 3.20 0.75"]}, "run_times": ["r²SCAN ground state, with core levels and field gradients, in VASP, 2 runs (154 to 155 atoms): 414 to 423 s each on 16 vCPUs (AMD EPYC, Intel Xeon).", "LAK ground state, with core levels and field gradients, in VASP (155 atoms): 533 s on 16 vCPUs (AMD EPYC).", "HSE06 ground state, with core levels and field gradients, in VASP (155 atoms): 2,264 s on 16 vCPUs (Intel Xeon)."]}